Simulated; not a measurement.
{"formula": "Rb2Al2Si3O10", "space_group": "Fdd2", "property": "piezoelectric response", "method": {"name": "r²SCAN, from the Berry phases and stresses of strained cells, the Born charges and the vibrations at Γ, at 0 K", "program": "dft", "known_error": "In our tests of r²SCAN on three crystals like wurtzite, d₃₃ was 2 to 20% from the measured one, and a soft crystal's coefficients, or those whose electrons' and atoms' parts largely cancel, can be much further off."}, "notes": ["The coefficients are the independent ones of one domain, in Voigt's notation, with x along a and y in the plane of a and b. e is for a held strain, and d for a free crystal. Both change sign in the inverted crystal.", "The remaining notes are on the crystal's structure and ground state.", "The gap in r²SCAN is typically 20 to 30% too narrow, by our tests."], "caution": "Some of these results are doubtful; see the notes after them.", "structure": {"cell": {"a": 17.266, "b": 18.605, "c": 6.522}, "sites": [["Rb", "16b", 0.0464, 0.187, 0], ["Al", "16b", 0.04, 0.0933, 0.4887], ["Si", "8a", 0, 0, 0.8714], ["Si", "16b", 0.1022, 0.4668, 0.7471], ["O", "16b", 0.0452, 0.0595, 0.7384], ["O", "16b", 0.0548, 0.4175, 0.9058], ["O", "16b", 0.0599, 0.1861, 0.4813], ["O", "16b", 0.0633, 0.459, 0.5171], ["O", "16b", 0.1033, 0.0501, 0.317]], "relaxed_in": "r²SCAN", "starting_structure": "a calculated one from the Materials Project"}, "values": {"largest_longitudinal_e_C_per_m2": 0.61, "largest_longitudinal_d_pC_per_N": 7.0, "largest_shear_d_pC_per_N": null, "size_of_hydrostatic_d_pC_per_N": 7.8, "largest_longitudinal_g_mV_m_per_N": 102, "largest_thickness_coupling_k2_percent": 6.3, "largest_shear_thickness_coupling_k2_percent": null, "largest_clamped_film_e31f_C_per_m2": 0.32, "largest_harvesting_figure_GPa": 1.7, "e_C_per_m2": {"e15": 0.23, "e24": -0.14, "e31": 0.07, "e32": 0.15, "e33": 0.61}, "d_pC_per_N": null, "elastic_constants_GPa": {"C11": 45.0, "C12": 25.7, "C13": 10.2, "C22": 55.3, "C23": 8.4, "C33": 87.2, "C44": 20.2, "C55": 18.2, "C66": 40.1}}, "ground_state": {"method": "r²SCAN", "program": "dft", "energy_above_hull_meV_per_atom": 14, "magnetic_order": "none"}, "notes_on_the_results": {"notes": ["Strain coefficients, for a free crystal, as calculated but too unsure to count: d₁₅ = 12.8, d₂₄ = −6.7, d₃₁ = −1.3, d₃₂ = 2.2 and d₃₃ = 6.9 pC/N.", "The longitudinal e is largest in size along c, at +0.61 C/m². Of that, +0.01 comes from the electrons with the atoms held, and +0.60 from the atoms' shifts, to which the vibration at 37 cm⁻¹ (93% Rb, by kinetic energy) gives +0.37.", "A plate's most nearly longitudinal thickness vibration has a coupling k² of up to 6.3%, with the plate's normal along c. Along it, the static permittivity with the cell held is 7.2, and the stiffness against stretching is 87 GPa. A shear thickness vibration's k² is too unsure to count as a result, since a small error in the forces would change it by more than a quarter.", "In a film that its substrate holds in the plane, the transverse coefficient e₃₁,f, which is the charge on its faces for a stretch in the plane, is up to 0.32 C/m² in size, with the film's normal along (x, y, z) = (0.00, 0.87, 0.50). With that normal, e₃₁,f is +0.32 C/m² for a stretch along (x, y, z) = (0.00, −0.50, 0.87), against +0.03 for one across that. Of the +0.32, +0.02 comes from the electrons with the atoms held, and +0.30 from the atoms' shifts, to which the vibration at 65 cm⁻¹ (77% Rb and 15% O, by kinetic energy) gives +0.26. The harvesting figure e₃₁,f²/ε is up to 1.7 GPa, with the normal along (x, y, z) = (0.00, 0.87, 0.49), where the film's relative permittivity is 6.9.", "The strain coefficients d are too unsure to count one by one, since together they would change by more than a quarter with C₁₁, C₂₂, … C₆₆ each 1 GPa stiffer and the vibrations stiffer by their likely error. Most of that change comes from the vibrations, the lowest of which is at 37 cm⁻¹. So stiffened, the largest shear coefficient would be 9.0 pC/N. The largest longitudinal d is less sensitive, and is 7.0 pC/N in size, with the field along (x, y, z) = (0.41, 0.00, 0.91). A plate's largest voltage coefficient g is less sensitive, and is 102 mV m/N in size, with the field along c. The hydrostatic coefficient, which is the polarisation that an equal pressure on all sides gives, is less sensitive, and is 7.8 pC/N in size. The least principal strain coefficient for a field along the polar axis is too unsure to count as a result, since a small error in the forces would change it by more than a quarter.", "Those oversensitive figures came out as follows: the shear k² 3.3%, the largest shear coefficient 12.8 pC/N and the least principal strain coefficient −1.3 pC/N."]}, "run_times": {"this_property": ["r²SCAN DFPT Γ-point phonons, permittivity and Born charges with their ground state (34 atoms, 24 k-points, further k-points of its own for the field's response): 1.8 min on 16 vCPUs (Intel Xeon).", "r²SCAN single point with Berry-phase polarisation, 7 runs (34 atoms, 4×4×4 k-mesh): 10 to 21 s each on 16 vCPUs, summing to 97 s.", "Together these used 54 vCPU-minutes."]}}